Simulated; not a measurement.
{"formula": "InN", "space_group": "P6_3mc", "property": "the optical frequencies, with the atoms that move in each", "method": {"name": "lattice dynamics at Γ, starting from the crystal as relaxed in revPBE", "program": "our DFT code", "run_in": "revPBE", "as_run": ["Our DFT code calculated the vibrations at Γ by perturbation theory in revPBE, for the relaxed crystal."], "in_general": "The harmonic frequencies at the zone centre of the primitive cell are calculated in the ground state's own method and magnetic order, for a metal or an insulator. They leave out the longitudinal shift, anharmonicity and the rest of the zone, so they can't show that a crystal is stable. Against 15 or more crystals' measurements, r²SCAN's and HSE06's highest frequency was typically 2 or 3% off, more if soft. Our DFT code gives the force constants, or VASP the forces on displaced atoms, from which our own scripts take them. The scripts impose the crystal's symmetry and the acoustic sum rule, and find the modes."}, "notes": ["Our DFT code calculated the vibrations at Γ by perturbation theory in revPBE, for the relaxed crystal."], "structure": {"cell": {"a": 3.602, "c": 5.822}, "sites": [["In", "2b", "1/3", "2/3", 0], ["N", "2b", "1/3", "2/3", 0.3788]], "relaxed_in": "revPBE", "starting_structure": "a measured one from the Crystallography Open Database"}, "values": {"lowest_optical_vibration_at_Γ_in_cm⁻¹": 84, "highest_vibration_at_Γ_without_the_longitudinal_shift_in_cm⁻¹": 529}, "notes_on_the_results": {"notes": ["Optical vibrations at Γ in cm⁻¹, each with the element that has the largest share of its kinetic energy: 84 (×2, 92% In), 209 (100% In), 408 (89% N), 432 (×2, 89% N), 445 (×2, 92% N), 529 (100% N).", "Each element's frequency in cm⁻¹, if one of its atoms moved in every primitive cell, all in step, with the other atoms held, as a root mean square over sites and directions: In 157 and N 433. That leaves out the forces between an atom and its own copies, the nearest 3.6 Å away, so an atom that moved alone could be far faster. The root mean square of all the frequencies at Γ, with the three acoustic ones as zero, is 326 cm⁻¹."]}, "run_times": {"this_calculation": ["Our DFT code, revPBE DFPT Γ-point phonons with their ground state (4 atoms, 3,564 k-points): 79 s on 16 vCPUs (Intel Xeon)."]}}